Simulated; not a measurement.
{"formula": "WRuP", "space_group": "Pnma", "property": "orbital make-up of the electronic states", "method": {"name": "r²SCAN, with Löwdin's projections of the states", "program": "our DFT code", "known_error": "In our tests on 61 crystals, our DFT code and VASP agreed within 0.05 eV on a centre and 1 point on a share nine times in ten, but another choice of orbitals often changes a share by 10 to 60% of itself, and typically moves a centre by 0.1 eV, or by 0.3 for an early metal's d and 0.7 for a metal's p."}, "notes": ["Our DFT code projects the states on free atoms' orbitals, made orthogonal by Löwdin's method, and our own script averages over energy, so counts and shares are approximate.", "A shell's centre is the mean energy of the middle 80% of its filled states, over all its element's atoms, and its marks are the means around their 10% and 90% points. Its count includes its share of the bonds, so a formally empty shell has one too.", "Energies are from the Fermi level, and states are counted down to −12 eV, or −17 for W 5d and P 3p. A shell may have gaps between its marks, so its centre is a mean and needn't be a level. Weight in a distant band can pull a mark far out, and the centre too.", "Densities of states are of both spins, and are converged to about 5%, except beside narrow peaks and in dips. Those at the Fermi level are averaged over about 0.1 eV, so beside a steep edge they take in its tail.", "The rest of the states lies in shells that aren't named, such as most elements' outer s, or in no orbital, as between the atoms. Most metals' empty p shells aren't projected on, so their neighbours' counts and shares take in part of that weight.", "These states are calculated without spin–orbit coupling, which would split W 5d."], "structure": {"cell": {"a": 5.935, "b": 3.894, "c": 6.974}, "sites": [["W", "4c", 0.0257, 0.25, 0.1701], ["Ru", "4c", 0.139, 0.25, 0.5716], ["P", "4c", 0.2526, 0.25, 0.883]], "relaxed_in": "r²SCAN", "starting_structure": "a calculated one from the Alexandria database"}, "values": {"filled_shells": {"W 5d": {"electrons_per_atom": 5.1, "centre_eV": -2.99, "lower_mark_eV": -7.3, "upper_mark_eV": -0.4}, "Ru 4d": {"electrons_per_atom": 7.3, "centre_eV": -3.29, "lower_mark_eV": -6.5, "upper_mark_eV": -0.9}, "P 3p": {"electrons_per_atom": 3.4, "centre_eV": -5.9, "lower_mark_eV": -7.9, "upper_mark_eV": -2.5}}, "states_at_the_fermi_level_per_eV_per_atom": 0.71, "mean_states_per_eV_per_atom_in_ranges_from_the_fermi_level": {"−1.5 to 0 eV": 0.73, "−0.3 to 0 eV": 0.88, "0 to 0.3 eV": 0.56, "0 to 1.5 eV": 0.45}, "shares_at_the_fermi_level_percent": {"W 5d": 61, "Ru 4d": 26, "P 3p": 5, "the rest": 8}, "states_at_the_fermi_level_per_eV_per_atom_of_its_element": {"W 5d": 1.3, "Ru 4d": 0.55, "P 3p": 0.098}}, "ground_state": {"method": "r²SCAN", "program": "our DFT code", "energy_above_hull_meV_per_atom": 58, "magnetic_order": "none"}, "notes_on_the_results": {"notes": ["Within 1.5 eV of the Fermi level the density of states, per eV and atom and averaged over about 0.1 eV, is highest (0.94) at −0.15 eV. It stays above half of that from −0.42 to +0.33 eV. Within 1.5 eV of the Fermi level it is lowest (0.18) at +0.75 eV."]}, "run_times": {"this_property": ["Our DFT code, r²SCAN single point with density of states (12 atoms, 270 k-points, 1,870-point k-mesh for the density of states): 25 s on 16 vCPUs (AMD EPYC)."]}}